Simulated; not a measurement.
{"formula": "TeOF2", "space_group": "Pca2_1", "property": "effective masses", "method": {"name": "r²SCAN+rVV10 without spin–orbit coupling or phonons, as the bare bands' conductivity masses, averaged over each edge's carriers at 300 K", "program": "The DFT code and BoltzTraP2 26.3.1", "known_error": "We have no test on bands as narrow as its holes', whose masses depend strongly on the functional, and whose real carriers often hop as small polarons, while in our tests the electrons' masses of 12 semiconductors were 8% off HSE06's."}, "notes": ["A carrier's mass is the harmonic mean over directions.", "The distance to the next band is the least at one k-point, among the states within 0.1 eV of the edge.", "Spin–orbit coupling on its heavy atoms can change the masses markedly.", "Values are capped at 50 mₑ. A heavier mass is only rough, and the interpolation's noise can make it far too light.", "Coordinates of k are in the reciprocal axes of the conventional cell.", "The remaining notes are on the crystal's structure and ground state.", "The gap of a halide in r²SCAN+rVV10 is typically 25 to 35% too narrow, by our tests."], "caution": "The crystal's structure or ground state is in some doubt; see the notes after the results.", "values": {"electron_mass_mₑ": 0.71, "electron_masses_by_direction_mₑ": {"along c": 0.47, "along a": 0.54, "along b": 3.6}, "electron_density_of_states_mass_mₑ": 0.91, "effective_density_of_conduction_states_at_300_K_per_cm3": 2.2e+19, "conduction_bottom_at": "zone-boundary point k = (0, 0.5, 0)", "distance_to_the_next_conduction_band_eV": 0.21, "hole_mass_mₑ": 4.0, "hole_masses_by_direction_mₑ": {"along c": 1.9, "along a": 5.0, "along b": "over 50"}, "hole_density_of_states_mass_mₑ": 7.7, "effective_density_of_valence_states_at_300_K_per_cm3": 5.4e+20, "valence_top_at": "zone-boundary point k = (0, 0.5, 0)", "distance_to_the_next_valence_band_eV": 0.0}, "structure": {"cell": {"a": 5.819, "b": 7.751, "c": 5.6}, "sites": [["Te", "4a", 0.0346, 0.1827, 0], ["O", "4a", 0.2264, 0.0908, 0.3183], ["F", "4a", 0.1, 0.727, 0.2075], ["F", "4a", 0.1692, 0.399, 0.0423]], "relaxed_in": "r²SCAN+rVV10", "starting_structure": "a guess, made by putting other elements into another crystal's structure, and relaxing or resizing it with learned potentials"}, "ground_state": {"method": "r²SCAN+rVV10", "program": "dft", "energy_above_hull_meV_per_atom": 69, "magnetic_order": "none"}, "notes_on_the_results": {"notes": ["Holes, whose edge lies at the zone-boundary point k = (0, 0.5, 0): 1.87 mₑ along c, 4.96 along a and 50 along b, with a harmonic mean of 3.96. Their density-of-states mass, with all bands and valleys, is 7.70 mₑ. At the edge's own wavevector, the next band lies 0.04 eV lower. Among the states within 0.1 eV of the edge, that vertical distance falls to zero.", "The remaining notes are on the crystal's structure and ground state.", "The crystal lies 69 meV per atom above another structure of this formula, a measured one (COD 1521091) in space group P2_1."]}, "run_times": {"this_property": ["r²SCAN+rVV10 single point with band energies, 5 runs (16 atoms, 36 k-points): from 10 s (bands at 45 k-points) to 22 s (bands at 320 k-points) on 16 vCPUs (AMD EPYC), summing to 89 s.", "r²SCAN+rVV10 single point with band energies, 2 runs (16 atoms, 36 k-points): 11 s (bands at 1 k-point) and 18 s (bands at 26 k-points) on 4 vCPUs (AMD EPYC).", "BoltzTraP2, band interpolation and Boltzmann transport (16 atoms, 5 bands, 499 irreducible k-points): 13 s on 4 vCPUs (AMD EPYC).", "Together these used 27 vCPU-minutes."]}}